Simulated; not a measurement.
{"series": "on several surfaces: first AlMe₂Cl monomer binds at X–H and loses Me as CH₄; and in this step N₂O puts one oxygen into the grafted atom's bond to Me", "what_changes": "the surface", "about": "These values are gathered from the members' own records, and the series may have further members that aren't given here. A pair of members is compared in the methods that have both. The methods disagree on it if two put it in opposite orders, each by more than any stated margin, and it's otherwise too close to tell if one is within that margin. Signs are counted likewise. A percentage is null where the mean size is within the margin. Agreement between methods doesn't show that they're right.", "quantities": [{"quantity": "the barrier from the lowest earlier minimum on the surface to the saddle, in eV", "methods_and_checks": ["Plane-wave PAW DFT on slabs in VASP 6.6.1, with no zero-point terms. A learned potential proposed the structures, r²SCAN+rVV10 converged them, and any other method is a single point on those. This sort of step hasn't been checked against measurements. Where 17 of our saddles' energies from the gas were set against experiments, mostly for small molecules on silicon and metals, r²SCAN+rVV10 was off by 0.38 eV on average (70% of their mean size), and too low in 16. On the same structures the error was 0.30 eV (55%) in rev-vdW-DF2, 0.28 eV (51%) in RPBE. These checks, and any counts of repeated searches, are from calculations in our DFT code, another code. On our DFT code's structures for 81 cases, VASP's barriers and energies differed from that code's by a mean 0.016 eV in r²SCAN+rVV10 (1.4% of their mean size), by 0.009 eV or less in HSE06-D3(BJ) and RPBE (under 1%), and by 0.031 eV in rev-vdW-DF2 (3%). In the 38 quickest of 64 cases that were repeated whole, r²SCAN+rVV10's values differed by a median 0.013 eV (1%). But three of those searches ended with another path or site, and had values up to fourfold, or 1.5 eV, apart. RPBE has no dispersion term, so can put a state that dispersion binds, as it does a large adsorbed molecule, far too high. The methods' agreement is therefore also counted without it."], "members": [{"member": "hydroxylated α-Al₂O₃(0001), with 15.3 bridging OH per nm²", "r²SCAN+rVV10": 1.61, "HSE06-D3(BJ)": 2.0, "rev-vdW-DF2": 1.48, "RPBE": 1.81}, {"member": "α-cristobalite SiO₂(101) with 4.9 single silanols per nm²", "r²SCAN+rVV10": 1.73, "HSE06-D3(BJ)": 2.03, "rev-vdW-DF2": 1.62, "RPBE": 1.9}], "agreement": {"margin": 0.03, "all methods but RPBE": {"on_each_member's_sign": {"agree": 2, "disagree": 0}, "on_each_pair's_order": {"agree": 0, "disagree": 0, "too_close_to_tell": 1}}, "all methods": {"on_each_member's_sign": {"agree": 2, "disagree": 0}, "on_each_pair's_order": {"agree": 0, "disagree": 0, "too_close_to_tell": 1}}, "HSE06-D3(BJ) against r²SCAN+rVV10": {"on_each_member's_sign": {"agree": 2, "disagree": 0}, "on_each_pair's_order": {"agree": 0, "disagree": 0, "too_close_to_tell": 1}, "mean_difference": 0.345, "mean_absolute_difference_as_percent_of_the_mean_size": 20.7, "mean_absolute_difference_in_changes_between_members_as_percent_of_their_mean_size": 75.0}, "rev-vdW-DF2 against r²SCAN+rVV10": {"on_each_member's_sign": {"agree": 2, "disagree": 0}, "on_each_pair's_order": {"agree": 1, "disagree": 0}, "mean_difference": -0.12, "mean_absolute_difference_as_percent_of_the_mean_size": 7.2, "mean_absolute_difference_in_changes_between_members_as_percent_of_their_mean_size": 16.7}, "RPBE against r²SCAN+rVV10": {"on_each_member's_sign": {"agree": 2, "disagree": 0}, "on_each_pair's_order": {"agree": 1, "disagree": 0}, "mean_difference": 0.185, "mean_absolute_difference_as_percent_of_the_mean_size": 11.1, "mean_absolute_difference_in_changes_between_members_as_percent_of_their_mean_size": 25.0}}}, {"quantity": "the largest rise on the whole way from the reactants to the products, any desorption included, in eV", "methods_and_checks": ["Plane-wave PAW DFT on slabs in VASP 6.6.1, with no zero-point terms. A learned potential proposed the structures, r²SCAN+rVV10 converged them, and any other method is a single point on those. This sort of step hasn't been checked against measurements. Where 17 of our saddles' energies from the gas were set against experiments, mostly for small molecules on silicon and metals, r²SCAN+rVV10 was off by 0.38 eV on average (70% of their mean size), and too low in 16. On the same structures the error was 0.30 eV (55%) in rev-vdW-DF2, 0.28 eV (51%) in RPBE. These checks, and any counts of repeated searches, are from calculations in our DFT code, another code. On our DFT code's structures for 81 cases, VASP's barriers and energies differed from that code's by a mean 0.016 eV in r²SCAN+rVV10 (1.4% of their mean size), by 0.009 eV or less in HSE06-D3(BJ) and RPBE (under 1%), and by 0.031 eV in rev-vdW-DF2 (3%). In the 38 quickest of 64 cases that were repeated whole, r²SCAN+rVV10's values differed by a median 0.013 eV (1%). But three of those searches ended with another path or site, and had values up to fourfold, or 1.5 eV, apart. RPBE has no dispersion term, so can put a state that dispersion binds, as it does a large adsorbed molecule, far too high. The methods' agreement is therefore also counted without it."], "members": [{"member": "hydroxylated α-Al₂O₃(0001), with 15.3 bridging OH per nm²", "r²SCAN+rVV10": 1.61, "HSE06-D3(BJ)": 2.0, "rev-vdW-DF2": 1.48, "RPBE": 1.89}, {"member": "α-cristobalite SiO₂(101) with 4.9 single silanols per nm²", "r²SCAN+rVV10": 1.73, "HSE06-D3(BJ)": 2.03, "rev-vdW-DF2": 1.62, "RPBE": 1.95}], "agreement": {"margin": 0.03, "all methods but RPBE": {"on_each_member's_sign": {"agree": 2, "disagree": 0}, "on_each_pair's_order": {"agree": 0, "disagree": 0, "too_close_to_tell": 1}}, "all methods": {"on_each_member's_sign": {"agree": 2, "disagree": 0}, "on_each_pair's_order": {"agree": 0, "disagree": 0, "too_close_to_tell": 1}}, "HSE06-D3(BJ) against r²SCAN+rVV10": {"on_each_member's_sign": {"agree": 2, "disagree": 0}, "on_each_pair's_order": {"agree": 0, "disagree": 0, "too_close_to_tell": 1}, "mean_difference": 0.345, "mean_absolute_difference_as_percent_of_the_mean_size": 20.7, "mean_absolute_difference_in_changes_between_members_as_percent_of_their_mean_size": 75.0}, "rev-vdW-DF2 against r²SCAN+rVV10": {"on_each_member's_sign": {"agree": 2, "disagree": 0}, "on_each_pair's_order": {"agree": 1, "disagree": 0}, "mean_difference": -0.12, "mean_absolute_difference_as_percent_of_the_mean_size": 7.2, "mean_absolute_difference_in_changes_between_members_as_percent_of_their_mean_size": 16.7}, "RPBE against r²SCAN+rVV10": {"on_each_member's_sign": {"agree": 2, "disagree": 0}, "on_each_pair's_order": {"agree": 1, "disagree": 0}, "mean_difference": 0.25, "mean_absolute_difference_as_percent_of_the_mean_size": 15.0, "mean_absolute_difference_in_changes_between_members_as_percent_of_their_mean_size": 50.0}}}, {"quantity": "the saddle's energy from the gas, in eV", "methods_and_checks": ["Plane-wave PAW DFT on slabs in VASP 6.6.1, with no zero-point terms. A learned potential proposed the structures, r²SCAN+rVV10 converged them, and any other method is a single point on those. This sort of step hasn't been checked against measurements. Where 17 of our saddles' energies from the gas were set against experiments, mostly for small molecules on silicon and metals, r²SCAN+rVV10 was off by 0.38 eV on average (70% of their mean size), and too low in 16. On the same structures the error was 0.30 eV (55%) in rev-vdW-DF2, 0.28 eV (51%) in RPBE. These checks, and any counts of repeated searches, are from calculations in our DFT code, another code. On our DFT code's structures for 81 cases, VASP's barriers and energies differed from that code's by a mean 0.016 eV in r²SCAN+rVV10 (1.4% of their mean size), by 0.009 eV or less in HSE06-D3(BJ) and RPBE (under 1%), and by 0.031 eV in rev-vdW-DF2 (3%). In the 38 quickest of 64 cases that were repeated whole, r²SCAN+rVV10's values differed by a median 0.013 eV (1%). But three of those searches ended with another path or site, and had values up to fourfold, or 1.5 eV, apart. RPBE has no dispersion term, so can put a state that dispersion binds, as it does a large adsorbed molecule, far too high. The methods' agreement is therefore also counted without it."], "members": [{"member": "hydroxylated α-Al₂O₃(0001), with 15.3 bridging OH per nm²", "r²SCAN+rVV10": 1.23, "HSE06-D3(BJ)": 1.64, "rev-vdW-DF2": 1.15, "RPBE": 1.89}, {"member": "α-cristobalite SiO₂(101) with 4.9 single silanols per nm²", "r²SCAN+rVV10": 1.42, "HSE06-D3(BJ)": 1.75, "rev-vdW-DF2": 1.39, "RPBE": 1.95}], "agreement": {"margin": 0.03, "all methods but RPBE": {"on_each_member's_sign": {"agree": 2, "disagree": 0}, "on_each_pair's_order": {"agree": 1, "disagree": 0}}, "all methods": {"on_each_member's_sign": {"agree": 2, "disagree": 0}, "on_each_pair's_order": {"agree": 1, "disagree": 0}}, "HSE06-D3(BJ) against r²SCAN+rVV10": {"on_each_member's_sign": {"agree": 2, "disagree": 0}, "on_each_pair's_order": {"agree": 1, "disagree": 0}, "mean_difference": 0.37, "mean_absolute_difference_as_percent_of_the_mean_size": 27.9, "mean_absolute_difference_in_changes_between_members_as_percent_of_their_mean_size": 42.1}, "rev-vdW-DF2 against r²SCAN+rVV10": {"on_each_member's_sign": {"agree": 2, "disagree": 0}, "on_each_pair's_order": {"agree": 1, "disagree": 0}, "mean_difference": -0.055, "mean_absolute_difference_as_percent_of_the_mean_size": 4.2, "mean_absolute_difference_in_changes_between_members_as_percent_of_their_mean_size": 26.3}, "RPBE against r²SCAN+rVV10": {"on_each_member's_sign": {"agree": 2, "disagree": 0}, "on_each_pair's_order": {"agree": 1, "disagree": 0}, "mean_difference": 0.595, "mean_absolute_difference_as_percent_of_the_mean_size": 44.9, "mean_absolute_difference_in_changes_between_members_as_percent_of_their_mean_size": 68.4}}}, {"quantity": "the adsorption energy, in eV", "methods_and_checks": ["Plane-wave PAW DFT on slabs in VASP 6.6.1, with no zero-point terms. A learned potential proposed the structures, r²SCAN+rVV10 converged them, and any other method is a single point on those. This sort of step hasn't been checked against measurements. Where 17 of our saddles' energies from the gas were set against experiments, mostly for small molecules on silicon and metals, r²SCAN+rVV10 was off by 0.38 eV on average (70% of their mean size), and too low in 16. On the same structures the error was 0.30 eV (55%) in rev-vdW-DF2, 0.28 eV (51%) in RPBE. These checks, and any counts of repeated searches, are from calculations in our DFT code, another code. On our DFT code's structures for 81 cases, VASP's barriers and energies differed from that code's by a mean 0.016 eV in r²SCAN+rVV10 (1.4% of their mean size), by 0.009 eV or less in HSE06-D3(BJ) and RPBE (under 1%), and by 0.031 eV in rev-vdW-DF2 (3%). In the 38 quickest of 64 cases that were repeated whole, r²SCAN+rVV10's values differed by a median 0.013 eV (1%). But three of those searches ended with another path or site, and had values up to fourfold, or 1.5 eV, apart. RPBE has no dispersion term, so can put a state that dispersion binds, as it does a large adsorbed molecule, far too high. The methods' agreement is therefore also counted without it."], "members": [{"member": "hydroxylated α-Al₂O₃(0001), with 15.3 bridging OH per nm²", "r²SCAN+rVV10": -0.38, "HSE06-D3(BJ)": -0.36, "rev-vdW-DF2": -0.32, "RPBE": 0.08}, {"member": "α-cristobalite SiO₂(101) with 4.9 single silanols per nm²", "r²SCAN+rVV10": -0.31, "HSE06-D3(BJ)": -0.28, "rev-vdW-DF2": -0.23, "RPBE": 0.04}], "agreement": {"margin": 0.03, "all methods but RPBE": {"on_each_member's_sign": {"agree": 2, "disagree": 0}, "on_each_pair's_order": {"agree": 1, "disagree": 0}}, "all methods": {"on_each_member's_sign": {"agree": 0, "disagree": 2}, "on_each_pair's_order": {"agree": 0, "disagree": 1}}, "HSE06-D3(BJ) against r²SCAN+rVV10": {"on_each_member's_sign": {"agree": 2, "disagree": 0}, "on_each_pair's_order": {"agree": 1, "disagree": 0}, "mean_difference": 0.025, "mean_absolute_difference_as_percent_of_the_mean_size": 7.2, "mean_absolute_difference_in_changes_between_members_as_percent_of_their_mean_size": 14.3}, "rev-vdW-DF2 against r²SCAN+rVV10": {"on_each_member's_sign": {"agree": 2, "disagree": 0}, "on_each_pair's_order": {"agree": 1, "disagree": 0}, "mean_difference": 0.07, "mean_absolute_difference_as_percent_of_the_mean_size": 20.3, "mean_absolute_difference_in_changes_between_members_as_percent_of_their_mean_size": 28.6}, "RPBE against r²SCAN+rVV10": {"on_each_member's_sign": {"agree": 0, "disagree": 2}, "on_each_pair's_order": {"agree": 0, "disagree": 1}, "mean_difference": 0.405, "mean_absolute_difference_as_percent_of_the_mean_size": 117.4, "mean_absolute_difference_in_changes_between_members_as_percent_of_their_mean_size": 157.1}}}, {"quantity": "the reaction energy, in eV", "methods_and_checks": ["Plane-wave PAW DFT on slabs in VASP 6.6.1, with no zero-point terms. A learned potential proposed the structures, r²SCAN+rVV10 converged them, and any other method is a single point on those. This sort of step hasn't been checked against measurements. Where 17 of our saddles' energies from the gas were set against experiments, mostly for small molecules on silicon and metals, r²SCAN+rVV10 was off by 0.38 eV on average (70% of their mean size), and too low in 16. On the same structures the error was 0.30 eV (55%) in rev-vdW-DF2, 0.28 eV (51%) in RPBE. These checks, and any counts of repeated searches, are from calculations in our DFT code, another code. On our DFT code's structures for 81 cases, VASP's barriers and energies differed from that code's by a mean 0.016 eV in r²SCAN+rVV10 (1.4% of their mean size), by 0.009 eV or less in HSE06-D3(BJ) and RPBE (under 1%), and by 0.031 eV in rev-vdW-DF2 (3%). In the 38 quickest of 64 cases that were repeated whole, r²SCAN+rVV10's values differed by a median 0.013 eV (1%). But three of those searches ended with another path or site, and had values up to fourfold, or 1.5 eV, apart. RPBE has no dispersion term, so can put a state that dispersion binds, as it does a large adsorbed molecule, far too high. The methods' agreement is therefore also counted without it."], "members": [{"member": "hydroxylated α-Al₂O₃(0001), with 15.3 bridging OH per nm²", "r²SCAN+rVV10": -3.48, "HSE06-D3(BJ)": -3.54, "rev-vdW-DF2": -3.31, "RPBE": -3.09}, {"member": "α-cristobalite SiO₂(101) with 4.9 single silanols per nm²", "r²SCAN+rVV10": -3.36, "HSE06-D3(BJ)": -3.43, "rev-vdW-DF2": -3.16, "RPBE": -2.99}], "agreement": {"margin": 0.03, "all methods but RPBE": {"on_each_member's_sign": {"agree": 2, "disagree": 0}, "on_each_pair's_order": {"agree": 1, "disagree": 0}}, "all methods": {"on_each_member's_sign": {"agree": 2, "disagree": 0}, "on_each_pair's_order": {"agree": 1, "disagree": 0}}, "HSE06-D3(BJ) against r²SCAN+rVV10": {"on_each_member's_sign": {"agree": 2, "disagree": 0}, "on_each_pair's_order": {"agree": 1, "disagree": 0}, "mean_difference": -0.065, "mean_absolute_difference_as_percent_of_the_mean_size": 1.9, "mean_absolute_difference_in_changes_between_members_as_percent_of_their_mean_size": 8.3}, "rev-vdW-DF2 against r²SCAN+rVV10": {"on_each_member's_sign": {"agree": 2, "disagree": 0}, "on_each_pair's_order": {"agree": 1, "disagree": 0}, "mean_difference": 0.185, "mean_absolute_difference_as_percent_of_the_mean_size": 5.4, "mean_absolute_difference_in_changes_between_members_as_percent_of_their_mean_size": 25.0}, "RPBE against r²SCAN+rVV10": {"on_each_member's_sign": {"agree": 2, "disagree": 0}, "on_each_pair's_order": {"agree": 1, "disagree": 0}, "mean_difference": 0.38, "mean_absolute_difference_as_percent_of_the_mean_size": 11.1, "mean_absolute_difference_in_changes_between_members_as_percent_of_their_mean_size": 16.7}}}]}